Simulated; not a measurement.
{"series": "Mn on Si's site in different crystals, at a charge of +1, as a scatterer of heat", "what_changes": "the host, in order of its own conductivity", "about": "These values are gathered from the members' own records, and the series may have further members that aren't given here. A pair of members is compared in the methods that have both. The methods disagree on it if two put it in opposite orders, each by more than any stated margin, and it's otherwise too close to tell if one is within that margin. Signs are counted likewise. A percentage is null where the mean size is within the margin. Agreement between methods doesn't show that they're right.", "quantities": [{"quantity": "the thermal resistivity that 1e20 defects per cm³ add at 300 K, in m K/kW", "methods_and_checks": ["Each value is from VASP's force constants in that method, our T-matrix for one defect, and phono3py's Boltzmann equation, with our own sum over the three lowest branches. HSE06 and PBEsol take part of their force constants from r²SCAN, so the three aren't independent. Scattering by free carriers is left out, and for dopants that give them the measured added resistivity is typically four times r²SCAN's. For other impurities r²SCAN's is typically off by a factor of 1.6, either way. Both missed our pass mark of 1.5. Defects nearly always lower the conductivity, so the tally of signs says little here."], "members": [{"member": "Si", "r²SCAN": 7.68, "HSE06": 8.05, "PBEsol": 8.19}, {"member": "4H-SiC", "note": "It's at 2a (0, 0, 0).", "r²SCAN": 2.02, "HSE06": 2.12, "PBEsol": 2.16}, {"member": "3C-SiC", "r²SCAN": 1.84, "HSE06": 1.92, "PBEsol": 1.99}], "agreement": {"all methods": {"on_each_member's_sign": {"agree": 3, "disagree": 0}, "on_each_pair's_order": {"agree": 3, "disagree": 0}}, "HSE06 against r²SCAN": {"on_each_member's_sign": {"agree": 3, "disagree": 0}, "on_each_pair's_order": {"agree": 3, "disagree": 0}, "mean_difference": 0.183, "mean_absolute_difference_as_percent_of_the_mean_size": 4.8, "mean_absolute_difference_in_changes_between_members_as_percent_of_their_mean_size": 5.0}, "PBEsol against r²SCAN": {"on_each_member's_sign": {"agree": 3, "disagree": 0}, "on_each_pair's_order": {"agree": 3, "disagree": 0}, "mean_difference": 0.267, "mean_absolute_difference_as_percent_of_the_mean_size": 6.9, "mean_absolute_difference_in_changes_between_members_as_percent_of_their_mean_size": 6.3}}}, {"quantity": "the fall in the conductivity, as a mean over directions, at 300 K with 1e20 defects per cm³, in per cent", "methods_and_checks": ["Each value is from VASP's force constants in that method, our T-matrix for one defect, and phono3py's Boltzmann equation, with our own sum over the three lowest branches. HSE06 and PBEsol take part of their force constants from r²SCAN, so the three aren't independent. Scattering by free carriers is left out, and for dopants that give them the measured added resistivity is typically four times r²SCAN's. For other impurities r²SCAN's is typically off by a factor of 1.6, either way. Both missed our pass mark of 1.5. Defects nearly always lower the conductivity, so the tally of signs says little here."], "members": [{"member": "Si", "r²SCAN": 55.0, "HSE06": 57.4, "PBEsol": 51.1}, {"member": "4H-SiC", "note": "It's at 2a (0, 0, 0).", "r²SCAN": 45.5, "HSE06": 49.0, "PBEsol": 47.2}, {"member": "3C-SiC", "r²SCAN": 46.8, "HSE06": 49.8, "PBEsol": 48.0}], "agreement": {"margin": 1.0, "all methods": {"on_each_member's_sign": {"agree": 3, "disagree": 0}, "on_each_pair's_order": {"agree": 2, "disagree": 0, "too_close_to_tell": 1}}, "HSE06 against r²SCAN": {"on_each_member's_sign": {"agree": 3, "disagree": 0}, "on_each_pair's_order": {"agree": 2, "disagree": 0, "too_close_to_tell": 1}, "mean_difference": 2.97, "mean_absolute_difference_as_percent_of_the_mean_size": 6.0, "mean_absolute_difference_in_changes_between_members_as_percent_of_their_mean_size": 11.6}, "PBEsol against r²SCAN": {"on_each_member's_sign": {"agree": 3, "disagree": 0}, "on_each_pair's_order": {"agree": 2, "disagree": 0, "too_close_to_tell": 1}, "mean_difference": -0.333, "mean_absolute_difference_as_percent_of_the_mean_size": 4.6, "mean_absolute_difference_in_changes_between_members_as_percent_of_their_mean_size": 58.9}}}, {"quantity": "the guest's mean stiffness against being moved alone, as a change in per cent from that of the atom that it replaces", "methods_and_checks": ["Each value is from VASP's force constants in that method, our T-matrix for one defect, and phono3py's Boltzmann equation, with our own sum over the three lowest branches. HSE06 and PBEsol take part of their force constants from r²SCAN, so the three aren't independent. Scattering by free carriers is left out, and for dopants that give them the measured added resistivity is typically four times r²SCAN's. For other impurities r²SCAN's is typically off by a factor of 1.6, either way. Both missed our pass mark of 1.5."], "members": [{"member": "Si", "r²SCAN": -36.0, "HSE06": -48.0, "PBEsol": -24.0}, {"member": "4H-SiC", "note": "It's at 2a (0, 0, 0).", "r²SCAN": -16.0, "HSE06": -23.0, "PBEsol": -13.0}, {"member": "3C-SiC", "r²SCAN": -14.0, "HSE06": -22.0, "PBEsol": -12.0}], "agreement": {"margin": 2.0, "all methods": {"on_each_member's_sign": {"agree": 3, "disagree": 0}, "on_each_pair's_order": {"agree": 2, "disagree": 0, "too_close_to_tell": 1}}, "HSE06 against r²SCAN": {"on_each_member's_sign": {"agree": 3, "disagree": 0}, "on_each_pair's_order": {"agree": 2, "disagree": 0, "too_close_to_tell": 1}, "mean_difference": -9.0, "mean_absolute_difference_as_percent_of_the_mean_size": 40.9, "mean_absolute_difference_in_changes_between_members_as_percent_of_their_mean_size": 22.7}, "PBEsol against r²SCAN": {"on_each_member's_sign": {"agree": 3, "disagree": 0}, "on_each_pair's_order": {"agree": 2, "disagree": 0, "too_close_to_tell": 1}, "mean_difference": 5.67, "mean_absolute_difference_as_percent_of_the_mean_size": 25.8, "mean_absolute_difference_in_changes_between_members_as_percent_of_their_mean_size": 45.5}}}]}